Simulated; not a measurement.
{"formula": "Tl2NpGeSe4", "space_group": "P2/m", "property": "refractive index and optical absorption", "method": {"name": "r²SCAN+rVV10 by independent particles, moved to HSE06's gap, without excitons, local fields, phonons or spin–orbit coupling", "program": "dft", "known_error": "We have no test on magnets, and in our tests on 54 other crystals with direct gaps over 1.2 eV, it missed the refractive index measured below the gap by 3% on average."}, "notes": ["In a magnet one shift for all transitions is crude, and those within an ion's own shell, which colour many such crystals, are missing. With Tl and Np, spin–orbit coupling could lower the edge by anything from almost nothing to about 1.2 eV, and no value from this spectrum is corrected for that. If p, d or f levels of Tl and Np form a band edge, spin–orbit coupling mixes them, which can brighten a weak or forbidden transition, though not one that parity forbids. r²SCAN+rVV10 misplaces the f levels of Np, so the transitions from or to them are unreliable.", "Spin–orbit coupling, which is left out, splits a partly filled f shell, and may change the gap and this spectrum markedly.", "The onsets share the error of HSE06's gap. We have no test on such magnets, and in our tests on four magnetic dioxides of actinides HSE06 missed the measured gap by 0.3 eV on average.", "The remaining notes are on the crystal's structure and ground state.", "A partly filled 5f shell has several states in r²SCAN, and a calculation can end in one that is up to 0.1 eV per atom above the lowest, with another gap and another ranking of the magnetic orders.", "The ground state's moments on neptunium are the spins alone, without the orbital moments that spin–orbit coupling brings. The real moments on neptunium, and their order, may be quite different, or they may vanish.", "r²SCAN puts the filled 5f levels of neptunium too high and the empty ones too low, so the real gap may be much wider than r²SCAN's.", "r²SCAN+rVV10 can choose the wrong magnetic order, or give one to a crystal that really has none."], "caution": "Some of these results are doubtful; see the notes after them.", "values": {"refractive_index_at_long_wavelengths": 3.29, "electronic_permittivity": 10.8, "refractive_index_at_589_nm": 3.94, "refractive_index_at_589_nm_by_polarisation": {"at 53° from c": 3.73, "along b": 3.98, "at 36° from a": 4.1}, "birefringence_at_long_wavelengths": 0.096, "birefringence_at_589_nm": 0.364, "abbe_number": null, "onset_of_direct_absorption_at_1_per_μm_eV": 1.34, "onset_above_band_gap_eV": 0.3, "onset_of_direct_absorption_at_10_per_μm_eV": 2.18, "direct_absorption_at_589_nm_per_μm": 6.1, "efficiency_of_an_ideal_solar_cell_0.5_μm_thick_by_direct_absorption_percent": 23.7}, "structure": {"cell": {"a": 7.164, "b": 4.146, "c": 7.873, "beta": 107.09}, "sites": [["Tl", "1a", 0, 0, 0], ["Tl", "1e", 0.5, 0.5, 0], ["Np", "1f", 0, 0.5, 0.5], ["Ge", "1g", 0.5, 0, 0.5], ["Se", "2m", 0.2354, 0, 0.7037], ["Se", "2n", 0.2626, 0.5, 0.3001]], "relaxed_in": "r²SCAN+rVV10", "starting_structure": "a calculated one from the Alexandria database"}, "ground_state": {"method": "r²SCAN+rVV10", "program": "dft", "energy_above_hull_meV_per_atom": 44, "magnetic_order": "antiferromagnetic"}, "notes_on_the_results": {"notes": ["Every transition is moved up by 0.47 eV, which makes the least direct gap 1.24 eV, as in HSE06. The band gap in HSE06 is 1.04 eV, and without phonons nothing is absorbed between the two.", "The transition across r²SCAN+rVV10's least direct gap is forbidden or nearly so: its Kane energy 2|p|²/m is under 0.01 eV. The first transition at that point whose mean Kane energy is 1 eV or more lies 1.23 eV higher.", "The polarisations' onsets lie close together: their spread, from where one reaches 1 per μm to where all do, is 0.04 eV.", "Up to 8 eV, the mean ε₂, smoothed by 0.1 eV, has peaks of 2.0 at 1.6 eV and 17 at 3.8 eV.", "Light of 589 nm lies above the direct gap, so the index there is the real part of a complex one, which we haven't tested and which can change fast with the wavelength. The mean index rises by 0.3844 from 656 to 486 nm, for an Abbe number of 7.7, which doesn't count, since the crystal absorbs at or near those wavelengths.", "Sunlight (AM1.5G) offers 46.2 mA/cm² above the band gap of 1.04 eV, of which a film 500 nm thick on a mirror, with no reflection at its front, absorbs 34.8 by direct transitions. With only the radiative loss of a perfect absorber with that gap, a film's efficiency would be 23.7%."]}, "run_times": {"this_property": ["HSE06 single point with band energies, 2 runs (16 atoms, 18 k-points, bands at 9 k-points, spin-polarised): 8.7 to 15 min each on 16 vCPUs (AMD EPYC).", "PBEsol+U single point, 2 runs (16 atoms, 6 k-points, spin-polarised): 15 s to 4.2 min each on 4 vCPUs (Intel Xeon).", "PBEsol+U search for the lowest filling of the orbitals (16 atoms, 6 k-points, spin-polarised, light settings): 2.9 min on 4 vCPUs (AMD EPYC).", "r²SCAN+rVV10 single point with independent-particle optics, 2 runs (16 atoms, 100 k-points, spin-polarised): 2.7 min (1 k-point for the optics, 49 empty bands) and 30 min (104 empty bands, k·p interpolation between the k-points) on 16 vCPUs (AMD EPYC).", "Together these used 15 vCPU-hours."]}}